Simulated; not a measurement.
{"formula": "NiMnNp2S5", "space_group": "Cmc2_1", "property": "electric field gradients and quadrupole couplings", "method": {"name": "r²SCAN", "program": "our DFT code", "known_error": "These runs use our DFT code's usual PAW data, as the ground state did."}, "notes": ["The gradients are for atoms at rest. Vzz is the tensor's principal value of largest size. A coupling is the size of eQVzz/h, for the isotope's tabulated quadrupole moment Q (Stone, IAEA, INDC(NDS)-0833, 2021). A site's number counts its element's sites in the structure's order.", "Spin–orbit coupling is left out, which can move the gradients at and beside Np. In our tests it moved some heavy elements' by next to nothing, and Bi's in Bi₂Se₃ by over half.", "The gradients are those of the magnetic state, whose order, uneven filling of the orbitals or slight distortion can give a site a gradient or an asymmetry that the structure's symmetry forbids. Where it makes a site's atoms differ, the largest is given. An NQR line leaves out the hyperfine field of that order, which would split it.", "The remaining notes are on the crystal's structure and ground state.", "A partly filled 5f shell has several states in r²SCAN, and a calculation can end in one that is up to 0.1 eV per atom above the lowest, with another gap and another ranking of the magnetic orders.", "The ground state's moments on neptunium are the spins alone, without the orbital moments that spin–orbit coupling brings. The real moments on neptunium, and their order, may be quite different, or they may vanish.", "r²SCAN puts the filled 5f levels of neptunium too high and the empty ones too low, which can close a gap, and then makes its magnetic order unreliable.", "Without a U, r²SCAN can turn an insulating sulfide or selenide with moments into a metal, as r²SCAN did GaV₄S₈ in our tests, though most such metals had no gap in HSE06 either.", "r²SCAN can give a metal moments that are too large, or that the real one lacks, and can choose the wrong order."], "caution": "Some of these results are doubtful; see the notes after them.", "structure": {"cell": {"a": 3.821, "b": 15.985, "c": 11.428}, "sites": [["Ni", "4a", 0, 0.0659, 0], ["Mn", "4a", 0, 0.3198, 0.4085], ["Np", "4a", 0, 0.3755, 0.7412], ["Np", "4a", 0, 0.3834, 0.0974], ["S", "4a", 0, 0.0023, 0.1727], ["S", "4a", 0, 0.1625, 0.4217], ["S", "4a", 0, 0.194, 0.7604], ["S", "4a", 0, 0.1933, 0.0794], ["S", "4a", 0, 0.4804, 0.4123]], "relaxed_in": "r²SCAN", "starting_structure": "a calculated one from the Alexandria database"}, "values": {"sites": {"Ni": {"Vzz_1e21_V_per_m2": 5.92, "asymmetry": 0.09, "isotope": "61Ni", "quadrupole_coupling_size_MHz": 23.2, "highest_NQR_line_MHz": 11.6}, "Mn": {"Vzz_1e21_V_per_m2": -2.26, "asymmetry": 0.58, "Vzz_axis": "along b (towards a neighbouring S)", "isotope": "55Mn", "quadrupole_coupling_size_MHz": 18.0, "highest_NQR_line_MHz": 5.11}, "Np1": {"Vzz_1e21_V_per_m2": null}, "Np2": {"Vzz_1e21_V_per_m2": null}, "S1": {"Vzz_1e21_V_per_m2": 2.99, "asymmetry": 0.04, "isotope": "33S", "quadrupole_coupling_size_MHz": 5.02, "highest_NQR_line_MHz": 2.51}, "S2": {"Vzz_1e21_V_per_m2": null}, "S3": {"Vzz_1e21_V_per_m2": null}, "S4": {"Vzz_1e21_V_per_m2": -3.85, "asymmetry": 0.18, "isotope": "33S", "quadrupole_coupling_size_MHz": 6.47, "highest_NQR_line_MHz": 3.25}, "S5": {"Vzz_1e21_V_per_m2": -3.34, "asymmetry": 0.28, "isotope": "33S", "quadrupole_coupling_size_MHz": 5.61, "highest_NQR_line_MHz": 2.84}}}, "ground_state": {"method": "r²SCAN", "program": "our DFT code", "energy_above_hull_meV_per_atom": 53, "magnetic_order": "ferrimagnetic", "kind_of_order_is_decided_in_this_method": false}, "notes_on_the_results": {"notes": ["In 10²¹ V/m², Vzz comes out as +13.3 (asymmetry 0.29) at Np1 and −13.4 (asymmetry 0.33) at Np2. That isn't given as a value, since the f shell may be partly filled, and this calculation can't be relied on for which of its orbitals are filled.", "In 10²¹ V/m², Vzz comes out as −0.96 (asymmetry 0.99) at S2 and −2.69 (asymmetry 0.05) at S3. That isn't given as a value, since it changes much with the k-points.", "By Löwdin's projections in our DFT code, Mn's d orbitals hold 5.36 electrons, and dxy + dx²−y² − (dxz + dyz)/2 − dz² is −0.03, with z along the axis of Vzz. These counts move charge from anions to cations, so they compare only between sites with like neighbours, and to about 0.03 electron. A positive imbalance makes Vzz more positive, but uneven p orbitals, which aren't counted, often outweigh it.", "The gradient at Ni is less sure than the known error says. In our repeats of gradients over 0.3 × 10²¹ V/m² that passed our other checks, our DFT code's and VASP's sizes differed by over a quarter at 17 of 48 sites of Ni, against 4% of the sites of most other elements.", "At Ni, S1, S4 and S5, a coarser mesh of k-points may change the gradient by up to a quarter, or by 0.04 × 10²¹ V/m² where it is small.", "Where the asymmetry is near 1, Vzz's sign and axis say little.", "The remaining notes are on the crystal's structure and ground state.", "The magnetic order is undecided, since the lowest states are too close to rank with confidence."]}, "run_times": {"this_property": ["Our DFT code, r²SCAN single point with electric field gradients, 2 runs (18 atoms, 640 k-points, spin-polarised): 9.7 to 11 min each on 16 vCPUs (Intel Xeon).", "Our DFT code, r²SCAN search for the lowest filling of the orbitals with electric field gradients (18 atoms, 640 k-points, spin-polarised): 20 min on 16 vCPUs (Intel Xeon).", "Our DFT code, r²SCAN single point with electric field gradients on a coarser k-mesh as a check (18 atoms, 324 k-points, spin-polarised): 3.6 min on 16 vCPUs (Intel Xeon).", "Our DFT code, r²SCAN single point (18 atoms, 324 k-points, spin-polarised): 21 min on 16 vCPUs (Intel Xeon).", "Together these used 17 vCPU-hours."]}}